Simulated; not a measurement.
{"formula": "CeAu2In", "space_group": "Fm-3m", "property": "optical response and colour of a metal", "method": {"name": "r²SCAN", "program": "dft", "known_error": "In our tests on 21 metals, its reflectance near 633 nm missed the measured one by 4 percentage points in the median, but by 19 to 28 in copper, TiN and AuAl₂, and in an earlier test by 38 in VN."}, "notes": ["The spectrum is that of independent particles, without local fields or spin–orbit coupling. The free electrons' damping isn't calculated, but taken as 0.1 eV. The transitions between bands are smeared by 0.1 eV, and their lifetimes, which would smooth peaks and dips, are left out.", "A reflectance is a flat surface's at normal incidence, and the colour is that of its mirror reflection in daylight. They and ε are means over polarisations. The film is free-standing and has that mean ε, and the sunlight is AM1.5G. The sphere is far smaller than the wavelength, and a value for a range is a mean over photon energy. The dip is the lowest clear local minimum from 390 to 750 nm, and its place is only rough.", "The lowest plasmon is taken as the first energy at which ε₁ rises through zero with an ε₂ under 2, or under 5 if that zero is sharp. The strongest peak of energy loss can lie far higher. Over 8 eV ε₁ often grazes zero, so the plasmon can be many eV wide, and another zero could have counted. Its energy hasn't been tested against measurement.", "The remaining notes are on the crystal's structure and ground state.", "r²SCAN leaves the 4f electron of trivalent Ce at the Fermi level, which can make an insulator a metal. A partly filled 4f shell has several states in r²SCAN, and a calculation can end in one that is up to 0.1 eV per atom above the lowest.", "r²SCAN can give a metal moments that are too large, or that the real one lacks, and can choose the wrong order."], "caution": "The crystal's structure or ground state is in some doubt; see the notes after the results.", "structure": {"cell": {"a": 7.119}, "sites": [["Ce", "4a", 0, 0, 0], ["Au", "8c", 0.25, 0.25, 0.25], ["In", "4b", 0.5, 0.5, 0.5]], "relaxed_in": "r²SCAN", "starting_structure": "a measured one from the Crystallography Open Database"}, "values": {"unscreened_plasma_energy_of_free_electrons_eV": 4.56, "least_unscreened_plasma_energy_over_polarisations_eV": 4.5, "lowest_plasmon_eV": 12.25, "interband_onset_eV": null, "reflectance_percent": {"450 nm": 40, "550 nm": 56, "633 nm": 62, "650 nm": 65}, "permittivity_at_633_nm": {"ε1": -7.7, "ε2": 10}, "dip_in_reflectance": {"wavelength_nm": 440, "reflectance_percent": 40}, "interband_ε2": {"0.5 eV": 103, "0.75 eV": 63, "1 eV": 36, "1.25 eV": 34, "1.5 eV": 21, "2 eV": 9.7, "3 eV": 9.5, "5 eV": 7.0}, "plasmonic_quality_−ε1/ε2_at_633_nm": 0.76, "colour_CIELAB": {"L*": 79, "a*": -3, "b*": 13, "C*": 14}, "sunlight_absorbed_by_an_opaque_piece_percent": 34, "daylight_through_a_10_nm_film_percent": 36, "absorption_of_a_small_sphere_in_water_um2_per_um3": {"400 to 700 nm": 25, "700 to 1350 nm": 4.0}, "mean_interband_ε2_from_800_to_2500_nm": 46}, "ground_state": {"method": "r²SCAN", "program": "dft", "energy_above_hull_meV_per_atom": 1, "magnetic_order": "antiferromagnetic", "kind_of_order_is_decided_in_this_method": false}, "notes_on_the_results": {"notes": ["The free electrons' plasma energy is 4.56 eV (4.6 along a, 4.6 along b and 4.5 along c). The mean ε₁ first rises through zero at 2.81 eV, but with an ε₂ of 8.8 that is too damped to count as a plasmon. The lowest zero that is sharp, or has little loss, is the plasmon at 12.25 eV.", "Up to 8 eV, the mean ε₂ of the transitions between bands has local peaks of 11 at 3.4 eV and 9.5 at 4.4 eV. It is already over 1 at 0.3 eV, the lowest energy that is looked at, so no onset is given. A clear window, in which it stays under 1 just above the plasmon, is looked for only where the plasmon lies under 5 eV.", "At 633 nm, depending on the polarisation, the reflectance runs from 60 to 63%, a contrast of 3 points.", "Between 0.5 and 5 eV, a small sphere of it in water absorbs with its most prominent peak at 2.60 eV, where its cross-section for each volume is 35 μm² per μm³ and ε is −2.4 + 7.6i. By 5 eV that cross-section has risen further, to 71. The sphere's plasmon needs ε₁ near −3.5 and a small ε₂.", "r²SCAN puts the filled d bands of Au too high, so any transitions from them begin too low, in a true metal by some tenths of an eV. These are the figures of the magnetic order that is given, and can change much with that order. The plasma energy and colour can be far off if the moments are false. Correlation, which makes the electrons of a narrow f band heavier, is left out, so the real plasma energies are probably lower. Its magnetic order, with its orbitals, has less symmetry than the structure, and so adds to any difference between polarisations. Domains, or warmth, would average that part out. r²SCAN misplaces the f levels of Ce, so the transitions from or to them are unreliable.", "The remaining notes are on the crystal's structure and ground state.", "One compound that might be among its lowest competing phases, Ce₂Au₃In₅ (space group Pnma, with 80 atoms in its primitive cell), went uncalculated, so the energy above the hull may be too low.", "The magnetic order is undecided, since the lowest states are too close to rank with confidence."]}, "run_times": {"this_property": ["r²SCAN single point with independent-particle optics (8 atoms, 1,372 k-points, 76 empty bands, spin-polarised): 33 min on 16 vCPUs (AMD EPYC)."]}}